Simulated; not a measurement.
{"material": "amorphous Al₀.₉Sc₀.₁O₁.₅ on Ge", "family": "amorphous insulators on silicon, germanium and other cubic channels", "design": {"channel": "Ge", "host": "Al", "guest": "Sc", "share": 0.1, "nitrogen": 0}, "what": "one periodic stack of amorphous Al₀.₉Sc₀.₁O₁.₅ and Ge(001), with two interfaces", "formula": "Al54Sc6Ge88O106", "method": "A stack is periodic, with two abrupt interfaces on Ge(001), and has no native oxide, interlayer, hydrogen or fixed charge. The insulator has just enough extra anions to take the electrons of the faces' cut bonds. The insulator was melted and quenched between the faces by the learned potential PET-MAD, with every mass set to 25 u, under restraints that keep the channel whole, its back bonds free of anions, the anions apart and the film unpolarised. Then r²SCAN relaxed it for up to about eight steps at one k-point, with the channel's inner planes held, and lined up the two sides by the potentials at their atoms. The insulator's edges are medians over 6 cells of the glass alone, which PET-MAD quenched and r²SCAN relaxed. They are from PBE0 with 1/ε∞ of exact exchange, in one snapshot of PET-MAD's zero-point and 300 K vibrations. The channel's edges are HSE06's at r²SCAN's lattice, with the valence edge raised as spin–orbit coupling raises r²SCAN's. The code is our DFT code, but for the channel's lattice and spin–orbit shift and the glass's ε∞, which are VASP's.", "check_against_measurements": {"summary": "This method failed its check, against internal photoemission from one group on 12 channels and photoemission from seven groups on silicon. Between channels, a change in the insulator's conduction edge over the channel's valence edge was 0.68 eV off (root mean square), where 0.5 was allowed and predicting no change gives 0.70. A change of insulator was 0.69 eV off for electrons, against 0.64, and 0.87 for holes, against 0.92. Without silica, both were about twice as far off as predicting no change. Against internal photoemission, the conduction edges of insulators other than silica lay 0.5 eV too low on silicon, on average, and 0.5 eV too high on germanium. Barriers for holes were 0.7 eV too high on average, and Al₂O₃'s and HfO₂'s on silicon 0.9 to 2.3 eV too high. Nine of the alloy channels weren't compared, SiGe among them. The channel's gap, which the barrier for electrons subtracts, is unchecked, as are the density, the permittivity and the bonds.", "properties": {}}, "caveats": ["The potential feels no long-range field, and it sets where the ions near the interface end up, and so the interface's dipole. Melting eight pairs again in r²SCAN moved their mean barriers by up to 0.7 eV, and the standard errors leave that out.", "A stack has a gap if r²SCAN gives it over 0.3 eV at its one k-point. The others are averaged in, and the mean is unsound if they are the majority.", "By our own rule, a cell is partly crystallised if its cations' strongest Bragg peak is over half a perfect crystal's. Glassy ones have 0.15 to 0.4 of it, and some lie between.", "The hybrid's gaps of these glasses can miss those of real films by about 2 eV either way. Silica's is 9.9 eV against a measured 8.9 (Afanas'ev and Stesmans, 2000)."], "against_photoemission": "This very pair wasn't compared. In the check's Al₂O₃ on Ge, the insulator's conduction edge over the channel's valence edge is 0.58 eV above one group's measured value, and the barrier for holes is 0.48 eV above what follows from that group's gap of the insulator. This design may miss by another amount.", "this_stack": {"electron_barrier_ev": 1.759, "hole_barrier_ev": 4.624, "r2scan_gap_at_one_k_point_ev": 0.742}, "mean_of_all_stacks": {"electron_barrier_ev": 2.637, "hole_barrier_ev": 3.746, "percent_with_a_gap": 90.0}, "partly_crystallised": false, "strongest_bragg_peak_of_the_cations": 0.213, "mean_atom_of_the_channel_faces": {"bonds_to_insulator_anions": 2.125, "bonds_to_insulator_cations": 0.062, "bonds_along_the_face": 0.0, "share_with_under_four_bonds": 0.0}, "largest_force_left_ev_angstrom": 0.09, "quench_ps": 13.8, "structure_from_learned_potential": {"lattice_angstrom": [[11.361, 0.0, 0.0], [0.0, 11.361, 0.0], [0.0, 0.0, 31.174]], "sites_fractional": [["Ge", 0.0313, 0.0028, 0.4567], ["Ge", 0.1839, 0.2441, 0.477], ["Ge", 0.9539, 0.4695, 0.4642], ["Ge", 0.2762, 0.7753, 0.448], ["Ge", 0.4723, 0.0075, 0.4439], ["Ge", 0.7461, 0.2548, 0.4576], ["Ge", 0.5289, 0.5162, 0.4514], ["Ge", 0.7249, 0.734, 0.454], ["Ge", 0.1135, 0.3775, 0.4177], ["Ge", 0.3502, 0.1596, 0.4111], ["Ge", 0.1299, 0.8749, 0.405], ["Ge", 0.3857, 0.627, 0.4086], ["Ge", 0.6269, 0.3716, 0.4065], ["Ge", 0.876, 0.1174, 0.4158], ["Ge", 0.6188, 0.877, 0.4085], ["Ge", 0.8714, 0.6221, 0.4136], ["Ge", 0.9987, 0.2477, 0.368], ["Ge", 0.2556, 0.0091, 0.3637], ["Ge", 0.9981, 0.7449, 0.366], ["Ge", 0.2477, 0.4982, 0.3687], ["Ge", 0.4983, 0.2471, 0.3638], ["Ge", 0.752, 0.0007, 0.3663], ["Ge", 0.5017, 0.7515, 0.3622], ["Ge", 0.7537, 0.5006, 0.3644], ["Ge", 0.125, 0.125, 0.3189], ["Ge", 0.375, 0.375, 0.3189], ["Ge", 0.125, 0.625, 0.3189], ["Ge", 0.375, 0.875, 0.3189], ["Ge", 0.625, 0.125, 0.3189], ["Ge", 0.875, 0.375, 0.3189], ["Ge", 0.625, 0.625, 0.3189], ["Ge", 0.875, 0.875, 0.3189], ["Ge", 0.0, 0.0, 0.2733], ["Ge", 0.25, 0.25, 0.2733], ["Ge", 0.0, 0.5, 0.2733], ["Ge", 0.25, 0.75, 0.2733], ["Ge", 0.5, 0.0, 0.2733], ["Ge", 0.75, 0.25, 0.2733], ["Ge", 0.5, 0.5, 0.2733], ["Ge", 0.75, 0.75, 0.2733], ["Ge", 0.125, 0.375, 0.2278], ["Ge", 0.375, 0.125, 0.2278], ["Ge", 0.125, 0.875, 0.2278], ["Ge", 0.375, 0.625, 0.2278], ["Ge", 0.625, 0.375, 0.2278], ["Ge", 0.875, 0.125, 0.2278], ["Ge", 0.625, 0.875, 0.2278], ["Ge", 0.875, 0.625, 0.2278], ["Ge", 0.0, 0.25, 0.1822], ["Ge", 0.25, 0.0, 0.1822], ["Ge", 0.0, 0.75, 0.1822], ["Ge", 0.25, 0.5, 0.1822], ["Ge", 0.5, 0.25, 0.1822], ["Ge", 0.75, 0.0, 0.1822], ["Ge", 0.5, 0.75, 0.1822], ["Ge", 0.75, 0.5, 0.1822], ["Ge", 0.125, 0.125, 0.1367], ["Ge", 0.375, 0.375, 0.1367], ["Ge", 0.125, 0.625, 0.1367], ["Ge", 0.375, 0.875, 0.1367], ["Ge", 0.625, 0.125, 0.1367], ["Ge", 0.875, 0.375, 0.1367], ["Ge", 0.625, 0.625, 0.1367], ["Ge", 0.875, 0.875, 0.1367], ["Ge", 0.008, 0.9905, 0.0925], ["Ge", 0.2569, 0.2478, 0.0907], ["Ge", 0.004, 0.4983, 0.0928], ["Ge", 0.256, 0.7442, 0.0886], ["Ge", 0.5046, 0.0042, 0.0882], ["Ge", 0.7497, 0.2515, 0.0921], ["Ge", 0.5037, 0.4926, 0.0887], ["Ge", 0.7541, 0.7538, 0.0883], ["Ge", 0.1281, 0.3734, 0.0488], ["Ge", 0.3938, 0.1438, 0.0422], ["Ge", 0.1298, 0.8695, 0.0435], ["Ge", 0.3799, 0.6133, 0.0414], ["Ge", 0.6332, 0.3695, 0.0421], ["Ge", 0.8863, 0.1278, 0.0546], ["Ge", 0.6353, 0.887, 0.0409], ["Ge", 0.8907, 0.6247, 0.0465], ["Ge", 0.9873, 0.262, 0.0061], ["Ge", 0.2514, 0.0178, 0.0079], ["Ge", 0.0417, 0.7091, 0.9959], ["Ge", 0.2385, 0.4911, 0.9975], ["Ge", 0.5116, 0.2726, 0.9839], ["Ge", 0.788, 0.0134, 0.0027], ["Ge", 0.5309, 0.7275, 0.0012], ["Ge", 0.7645, 0.5023, 0.0033], ["O", 0.694, 0.9472, 0.5752], ["O", 0.3027, 0.0976, 0.9057], ["O", 0.089, 0.7714, 0.5719], ["O", 0.1265, 0.3277, 0.7407], ["O", 0.4801, 0.0094, 0.5742], ["O", 0.9966, 0.9864, 0.8114], ["O", 0.7891, 0.4582, 0.8216], ["O", 0.6389, 0.5482, 0.6318], ["O", 0.0047, 0.4888, 0.913], ["O", 0.2831, 0.2261, 0.5183], ["O", 0.3744, 0.4245, 0.5925], ["Al", 0.3262, 0.5947, 0.7759], ["Al", 0.8195, 0.3056, 0.8304], ["O", 0.581, 0.7145, 0.6899], ["O", 0.5176, 0.0409, 0.4984], ["Al", 0.7728, 0.927, 0.876], ["Al", 0.4857, 0.4994, 0.6274], ["Al", 0.162, 0.1384, 0.6399], ["Al", 0.4196, 0.0331, 0.7946], ["Al", 0.0217, 0.1184, 0.5408], ["Al", 0.4258, 0.6838, 0.6936], ["O", 0.2937, 0.2231, 0.6241], ["Al", 0.2118, 0.7281, 0.5414], ["O", 0.5501, 0.9568, 0.8154], ["O", 0.1981, 0.7011, 0.4879], ["Al", 0.8024, 0.048, 0.5971], ["O", 0.074, 0.0122, 0.6591], ["Al", 0.4389, 0.7155, 0.8956], ["O", 0.1178, 0.0958, 0.5843], ["Al", 0.461, 0.4597, 0.91], ["Al", 0.1658, 0.7408, 0.7219], ["O", 0.3188, 0.8137, 0.8915], ["O", 0.5946, 0.5237, 0.8907], ["Al", 0.1713, 0.5176, 0.9063], ["O", 0.717, 0.2011, 0.8153], ["O", 0.7644, 0.1198, 0.9625], ["Al", 0.9544, 0.0618, 0.6889], ["O", 0.7386, 0.5499, 0.7303], ["Al", 0.2136, 0.7633, 0.8521], ["O", 0.2838, 0.7112, 0.8074], ["O", 0.8756, 0.9276, 0.7081], ["Al", 0.1412, 0.9629, 0.7882], ["O", 0.1146, 0.6559, 0.8769], ["O", 0.4714, 0.0224, 0.7419], ["O", 0.5673, 0.7489, 0.8637], ["O", 0.2304, 0.8506, 0.625], ["O", 0.7352, 0.6938, 0.5791], ["O", 0.6384, 0.612, 0.4752], ["O", 0.8422, 0.3609, 0.4837], ["O", 0.0253, 0.985, 0.513], ["Al", 0.241, 0.2178, 0.7548], ["O", 0.906, 0.3395, 0.5818], ["O", 0.0532, 0.2464, 0.6553], ["Al", 0.6961, 0.5589, 0.851], ["O", 0.8983, 0.923, 0.6128], ["Sc", 0.0736, 0.9301, 0.6007], ["O", 0.0825, 0.5683, 0.6224], ["Al", 0.7758, 0.272, 0.5524], ["Sc", 0.1724, 0.2232, 0.9316], ["O", 0.3899, 0.5949, 0.6522], ["O", 0.4644, 0.4355, 0.4925], ["O", 0.4653, 0.1418, 0.8361], ["O", 0.2827, 0.0557, 0.6766], ["O", 0.5545, 0.7996, 0.5281], ["Al", 0.5618, 0.1326, 0.5454], ["O", 0.0933, 0.158, 0.8752], ["O", 0.2002, 0.5879, 0.736], ["O", 0.0935, 0.9317, 0.9152], ["O", 0.9752, 0.7338, 0.9429], ["O", 0.6349, 0.8099, 0.7573], ["O", 0.0995, 0.8476, 0.7544], ["Al", 0.3115, 0.375, 0.8369], ["O", 0.2359, 0.2591, 0.8097], ["Al", 0.942, 0.8906, 0.9355], ["Al", 0.6147, 0.6543, 0.7435], ["O", 0.475, 0.2588, 0.5573], ["Al", 0.9769, 0.622, 0.6596], ["Al", 0.134, 0.4593, 0.7082], ["O", 0.2253, 0.4088, 0.9476], ["O", 0.9791, 0.5035, 0.6965], ["O", 0.5323, 0.7689, 0.6101], ["O", 0.5185, 0.7346, 0.944], ["O", 0.7877, 0.8074, 0.4977], ["O", 0.009, 0.4995, 0.5154], ["Al", 0.3471, 0.3214, 0.6644], ["Al", 0.9636, 0.6321, 0.8976], ["O", 0.082, 0.7315, 0.6736], ["O", 0.7858, 0.8372, 0.9206], ["O", 0.6852, 0.0555, 0.8814], ["O", 0.972, 0.2822, 0.8131], ["Al", 0.7969, 0.1404, 0.9092], ["O", 0.7868, 0.5118, 0.9459], ["O", 0.3615, 0.4658, 0.7995], ["O", 0.0024, 0.1239, 0.7371], ["Al", 0.3127, 0.9087, 0.6653], ["O", 0.2629, 0.0603, 0.7756], ["Al", 0.8441, 0.8548, 0.659], ["Al", 0.9149, 0.2728, 0.6351], ["Al", 0.6193, 0.0958, 0.8325], ["O", 0.4986, 0.3626, 0.6572], ["O", 0.8391, 0.6982, 0.6576], ["O", 0.6803, 0.1766, 0.59], ["Al", 0.1043, 0.2762, 0.8407], ["O", 0.8293, 0.2877, 0.8909], ["Al", 0.5105, 0.407, 0.5439], ["Al", 0.8095, 0.5741, 0.7812], ["O", 0.2332, 0.4285, 0.6655], ["O", 0.9003, 0.0147, 0.8933], ["O", 0.0494, 0.2522, 0.5138], ["O", 0.165, 0.1322, 0.984], ["O", 0.7726, 0.8717, 0.8244], ["Al", 0.5622, 0.9237, 0.6129], ["O", 0.9083, 0.6879, 0.7769], ["O", 0.9154, 0.9324, 0.9879], ["O", 0.5731, 0.1286, 0.679], ["Al", 0.4253, 0.1006, 0.6956], ["Sc", 0.643, 0.2555, 0.6485], ["Al", 0.1611, 0.7102, 0.6191], ["Al", 0.4282, 0.1799, 0.8912], ["O", 0.4681, 0.4134, 0.9639], ["Al", 0.6646, 0.7063, 0.6389], ["Al", 0.8964, 0.3886, 0.934], ["O", 0.4677, 0.9351, 0.6622], ["Al", 0.4463, 0.9166, 0.5259], ["O", 0.8171, 0.6358, 0.8768], ["O", 0.6672, 0.6459, 0.9929], ["O", 0.6896, 0.8792, 0.6531], ["O", 0.1753, 0.3984, 0.8662], ["O", 0.523, 0.191, 0.9357], ["O", 0.7975, 0.3567, 0.66], ["O", 0.1532, 0.1038, 0.4543], ["O", 0.6845, 0.2092, 0.5091], ["Al", 0.257, 0.944, 0.9163], ["Sc", 0.9091, 0.8587, 0.7731], ["O", 0.1684, 0.3767, 0.5746], ["Al", 0.831, 0.4412, 0.7054], ["O", 0.1814, 0.9174, 0.8412], ["O", 0.8605, 0.3472, 0.7463], ["Sc", 0.6958, 0.6759, 0.9275], ["O", 0.4564, 0.6254, 0.7454], ["O", 0.6753, 0.4063, 0.5571], ["Al", 0.2242, 0.4889, 0.6084], ["Al", 0.6775, 0.5521, 0.576], ["O", 0.3546, 0.5743, 0.8995], ["Al", 0.7049, 0.8151, 0.5442], ["O", 0.8473, 0.129, 0.6483], ["O", 0.8742, 0.1318, 0.5567], ["O", 0.2634, 0.629, 0.5828], ["O", 0.6682, 0.6358, 0.8014], ["Sc", 0.5967, 0.9189, 0.7089], ["Al", 0.3115, 0.2831, 0.5702], ["Al", 0.0322, 0.379, 0.549], ["O", 0.405, 0.3346, 0.8799], ["O", 0.3515, 0.2393, 0.7148], ["O", 0.3738, 0.8949, 0.4706], ["O", 0.3454, 0.8086, 0.5473], ["Al", 0.6266, 0.8125, 0.8152], ["O", 0.0033, 0.2633, 0.948], ["O", 0.8741, 0.3713, 0.9931], ["Al", 0.0491, 0.0093, 0.8659], ["O", 0.1506, 0.6083, 0.9729], ["Al", 0.9832, 0.2651, 0.7554], ["Al", 0.4617, 0.7122, 0.5644], ["O", 0.3093, 0.9252, 0.9683], ["O", 0.5199, 0.5649, 0.5643], ["O", 0.3103, 0.79, 0.704]]}, "structure_after_r2scan": {"lattice_angstrom": [[11.361, 0.0, 0.0], [0.0, 11.361, 0.0], [0.0, 0.0, 31.174]], "sites_fractional": [["Ge", 0.0201, 0.0109, 0.4538], ["Ge", 0.1632, 0.2493, 0.4776], ["Ge", 0.9419, 0.4768, 0.4631], ["Ge", 0.2634, 0.7811, 0.4458], ["Ge", 0.4613, 0.0129, 0.4421], ["Ge", 0.7346, 0.2624, 0.4562], ["Ge", 0.5174, 0.5204, 0.4503], ["Ge", 0.7112, 0.7386, 0.4543], ["Ge", 0.1013, 0.3827, 0.4182], ["Ge", 0.3432, 0.1671, 0.4098], ["Ge", 0.121, 0.882, 0.4032], ["Ge", 0.376, 0.6316, 0.4086], ["Ge", 0.6163, 0.3762, 0.4056], ["Ge", 0.8641, 0.1224, 0.4154], ["Ge", 0.6092, 0.881, 0.4086], ["Ge", 0.8617, 0.6301, 0.4139], ["Ge", 0.9953, 0.2472, 0.3677], ["Ge", 0.2555, 0.0102, 0.363], ["Ge", 0.9953, 0.7445, 0.3649], ["Ge", 0.2439, 0.4969, 0.3683], ["Ge", 0.4957, 0.2449, 0.3622], ["Ge", 0.7478, 0.9988, 0.3655], ["Ge", 0.4985, 0.7501, 0.3617], ["Ge", 0.7514, 0.5004, 0.3642], ["Ge", 0.125, 0.125, 0.3189], ["Ge", 0.375, 0.375, 0.3189], ["Ge", 0.125, 0.625, 0.3189], ["Ge", 0.375, 0.875, 0.3189], ["Ge", 0.625, 0.125, 0.3189], ["Ge", 0.875, 0.375, 0.3189], ["Ge", 0.625, 0.625, 0.3189], ["Ge", 0.875, 0.875, 0.3189], ["Ge", 0.0, 0.0, 0.2733], ["Ge", 0.25, 0.25, 0.2733], ["Ge", 0.0, 0.5, 0.2733], ["Ge", 0.25, 0.75, 0.2733], ["Ge", 0.5, 0.0, 0.2733], ["Ge", 0.75, 0.25, 0.2733], ["Ge", 0.5, 0.5, 0.2733], ["Ge", 0.75, 0.75, 0.2733], ["Ge", 0.125, 0.375, 0.2278], ["Ge", 0.375, 0.125, 0.2278], ["Ge", 0.125, 0.875, 0.2278], ["Ge", 0.375, 0.625, 0.2278], ["Ge", 0.625, 0.375, 0.2278], ["Ge", 0.875, 0.125, 0.2278], ["Ge", 0.625, 0.875, 0.2278], ["Ge", 0.875, 0.625, 0.2278], ["Ge", 0.0, 0.25, 0.1822], ["Ge", 0.25, 0.0, 0.1822], ["Ge", 0.0, 0.75, 0.1822], ["Ge", 0.25, 0.5, 0.1822], ["Ge", 0.5, 0.25, 0.1822], ["Ge", 0.75, 0.0, 0.1822], ["Ge", 0.5, 0.75, 0.1822], ["Ge", 0.75, 0.5, 0.1822], ["Ge", 0.125, 0.125, 0.1367], ["Ge", 0.375, 0.375, 0.1367], ["Ge", 0.125, 0.625, 0.1367], ["Ge", 0.375, 0.875, 0.1367], ["Ge", 0.625, 0.125, 0.1367], ["Ge", 0.875, 0.375, 0.1367], ["Ge", 0.625, 0.625, 0.1367], ["Ge", 0.875, 0.875, 0.1367], ["Ge", 0.0056, 0.9911, 0.0928], ["Ge", 0.2551, 0.2474, 0.0911], ["Ge", 0.0016, 0.4999, 0.093], ["Ge", 0.2515, 0.7455, 0.0889], ["Ge", 0.5013, 0.0057, 0.089], ["Ge", 0.7463, 0.2538, 0.0925], ["Ge", 0.4995, 0.4931, 0.0889], ["Ge", 0.7512, 0.7548, 0.0889], ["Ge", 0.1217, 0.3694, 0.0493], ["Ge", 0.3842, 0.1376, 0.0417], ["Ge", 0.1227, 0.8674, 0.0432], ["Ge", 0.3708, 0.6115, 0.0415], ["Ge", 0.623, 0.3658, 0.0419], ["Ge", 0.8794, 0.1255, 0.0552], ["Ge", 0.6261, 0.8843, 0.0417], ["Ge", 0.8831, 0.6232, 0.0465], ["Ge", 0.9781, 0.2603, 0.0074], ["Ge", 0.2404, 0.0145, 0.0071], ["Ge", 0.031, 0.7069, 0.9959], ["Ge", 0.2278, 0.4887, 0.9979], ["Ge", 0.4948, 0.2693, 0.9849], ["Ge", 0.7768, 0.0092, 0.0052], ["Ge", 0.5201, 0.7262, 0.0027], ["Ge", 0.7535, 0.5, 0.0056], ["O", 0.6687, 0.9507, 0.5767], ["O", 0.2837, 0.0953, 0.9045], ["O", 0.0746, 0.7802, 0.5743], ["O", 0.1038, 0.3281, 0.7402], ["O", 0.457, 0.019, 0.5726], ["O", 0.9805, 0.9858, 0.8109], ["O", 0.759, 0.4499, 0.8251], ["O", 0.6104, 0.5568, 0.6332], ["O", 0.9852, 0.4851, 0.9149], ["O", 0.2628, 0.2262, 0.5185], ["O", 0.3542, 0.4293, 0.5904], ["Al", 0.3036, 0.5903, 0.776], ["Al", 0.7949, 0.3018, 0.8362], ["O", 0.5502, 0.722, 0.6907], ["O", 0.505, 0.0446, 0.4974], ["Al", 0.7517, 0.9201, 0.8777], ["Al", 0.4593, 0.5065, 0.6268], ["Al", 0.1379, 0.1458, 0.6413], ["Al", 0.4012, 0.033, 0.795], ["Al", 0.0002, 0.1156, 0.5406], ["Al", 0.399, 0.683, 0.6952], ["O", 0.2739, 0.2246, 0.6238], ["Al", 0.1873, 0.7443, 0.5386], ["O", 0.5291, 0.9532, 0.8163], ["O", 0.1797, 0.7106, 0.4856], ["Al", 0.7794, 0.0522, 0.5965], ["O", 0.0463, 0.0258, 0.6642], ["Al", 0.423, 0.7116, 0.8974], ["O", 0.0915, 0.0935, 0.5862], ["Al", 0.4421, 0.457, 0.9114], ["Al", 0.148, 0.7409, 0.7222], ["O", 0.3021, 0.8084, 0.8918], ["O", 0.5753, 0.523, 0.8924], ["Al", 0.1501, 0.5146, 0.9092], ["O", 0.698, 0.1966, 0.8177], ["O", 0.7455, 0.1132, 0.9647], ["Al", 0.9145, 0.068, 0.6897], ["O", 0.7096, 0.5568, 0.7268], ["Al", 0.1961, 0.7564, 0.8533], ["O", 0.2602, 0.7074, 0.8069], ["O", 0.8469, 0.9274, 0.7084], ["Al", 0.1251, 0.9547, 0.79], ["O", 0.095, 0.6507, 0.8777], ["O", 0.4557, 0.026, 0.7425], ["O", 0.5484, 0.7445, 0.8638], ["O", 0.2196, 0.8621, 0.6261], ["O", 0.7044, 0.7021, 0.5821], ["O", 0.6274, 0.6143, 0.4745], ["O", 0.8286, 0.3705, 0.4816], ["O", 0.0106, 0.9887, 0.5097], ["Al", 0.2217, 0.2218, 0.7557], ["O", 0.8846, 0.3425, 0.5813], ["O", 0.0356, 0.2599, 0.6531], ["Al", 0.6738, 0.5603, 0.8512], ["O", 0.875, 0.9287, 0.6146], ["Sc", 0.0524, 0.9329, 0.6073], ["O", 0.0808, 0.5794, 0.6184], ["Al", 0.7548, 0.2757, 0.5522], ["Sc", 0.1561, 0.2209, 0.9318], ["O", 0.3605, 0.6027, 0.6512], ["O", 0.4504, 0.4425, 0.4918], ["O", 0.4472, 0.1402, 0.8366], ["O", 0.2614, 0.0624, 0.6793], ["O", 0.5263, 0.802, 0.5293], ["Al", 0.5416, 0.1394, 0.544], ["O", 0.0705, 0.1567, 0.8754], ["O", 0.1816, 0.587, 0.7344], ["O", 0.0742, 0.9306, 0.9154], ["O", 0.9592, 0.7296, 0.9434], ["O", 0.6132, 0.808, 0.7583], ["O", 0.0776, 0.8434, 0.7551], ["Al", 0.2881, 0.3732, 0.8384], ["O", 0.2102, 0.2591, 0.8104], ["Al", 0.9247, 0.8861, 0.9365], ["Al", 0.5925, 0.6532, 0.7444], ["O", 0.4549, 0.265, 0.5562], ["Al", 0.9727, 0.6304, 0.6548], ["Al", 0.1156, 0.4581, 0.7059], ["O", 0.2094, 0.4048, 0.9484], ["O", 0.969, 0.5079, 0.6889], ["O", 0.4947, 0.7786, 0.6104], ["O", 0.5047, 0.7309, 0.9453], ["O", 0.7651, 0.8084, 0.5003], ["O", 0.9958, 0.5017, 0.5151], ["Al", 0.3273, 0.3217, 0.6647], ["Al", 0.9438, 0.6272, 0.8985], ["O", 0.0756, 0.7381, 0.6716], ["O", 0.7689, 0.8321, 0.9223], ["O", 0.664, 0.0486, 0.8832], ["O", 0.9454, 0.2877, 0.8146], ["Al", 0.7755, 0.1326, 0.9116], ["O", 0.7695, 0.5046, 0.9478], ["O", 0.3351, 0.4605, 0.7992], ["O", 0.9236, 0.1591, 0.7333], ["Al", 0.2958, 0.9167, 0.6682], ["O", 0.2426, 0.0585, 0.7764], ["Al", 0.821, 0.851, 0.6591], ["Al", 0.8949, 0.279, 0.6353], ["Al", 0.5999, 0.0906, 0.8341], ["O", 0.4747, 0.3702, 0.6559], ["O", 0.8351, 0.6978, 0.6566], ["O", 0.6582, 0.1817, 0.5886], ["Al", 0.0791, 0.2764, 0.8418], ["O", 0.8085, 0.2806, 0.8946], ["Al", 0.4888, 0.4142, 0.5438], ["Al", 0.792, 0.5483, 0.7786], ["O", 0.2163, 0.4296, 0.6641], ["O", 0.8795, 0.0098, 0.894], ["O", 0.0289, 0.2509, 0.5142], ["O", 0.1534, 0.131, 0.9842], ["O", 0.7529, 0.8669, 0.8257], ["Al", 0.5322, 0.9324, 0.6117], ["O", 0.8794, 0.6785, 0.7766], ["O", 0.9023, 0.9285, 0.9887], ["O", 0.5501, 0.144, 0.678], ["Al", 0.4081, 0.1055, 0.6966], ["Sc", 0.6219, 0.2658, 0.6471], ["Al", 0.162, 0.719, 0.6183], ["Al", 0.4095, 0.1788, 0.8916], ["O", 0.4496, 0.4104, 0.9653], ["Al", 0.6235, 0.7163, 0.6378], ["Al", 0.8797, 0.3832, 0.9366], ["O", 0.4493, 0.9486, 0.663], ["Al", 0.4252, 0.9242, 0.5242], ["O", 0.7976, 0.6319, 0.878], ["O", 0.6547, 0.6424, 0.9945], ["O", 0.6662, 0.8726, 0.6531], ["O", 0.1535, 0.396, 0.8679], ["O", 0.5052, 0.1908, 0.9357], ["O", 0.7802, 0.3616, 0.6624], ["O", 0.1421, 0.1108, 0.4525], ["O", 0.6681, 0.2194, 0.5075], ["Al", 0.2385, 0.9413, 0.9148], ["Sc", 0.8869, 0.8473, 0.7739], ["O", 0.1499, 0.3801, 0.5734], ["Al", 0.816, 0.4672, 0.7008], ["O", 0.1629, 0.9108, 0.8427], ["O", 0.8611, 0.4142, 0.7513], ["Sc", 0.6798, 0.6678, 0.9297], ["O", 0.4336, 0.6204, 0.7455], ["O", 0.6533, 0.4123, 0.5593], ["Al", 0.2096, 0.4933, 0.6059], ["Al", 0.6519, 0.5588, 0.5775], ["O", 0.3373, 0.5721, 0.9008], ["Al", 0.6761, 0.8186, 0.5449], ["O", 0.8215, 0.1364, 0.6463], ["O", 0.8523, 0.1324, 0.5557], ["O", 0.2606, 0.6426, 0.578], ["O", 0.6471, 0.6279, 0.8006], ["Sc", 0.5776, 0.9143, 0.7097], ["Al", 0.292, 0.2847, 0.5698], ["Al", 0.0125, 0.3794, 0.5483], ["O", 0.3844, 0.3332, 0.8805], ["O", 0.3327, 0.2448, 0.7161], ["O", 0.3615, 0.9006, 0.4679], ["O", 0.3166, 0.8279, 0.5452], ["Al", 0.6068, 0.8088, 0.8159], ["O", 0.9884, 0.2591, 0.9492], ["O", 0.8643, 0.3691, 0.9953], ["Al", 0.0277, 0.0083, 0.8663], ["O", 0.1381, 0.6041, 0.9719], ["Al", 0.9521, 0.2904, 0.7566], ["Al", 0.4209, 0.7168, 0.565], ["O", 0.2945, 0.9238, 0.9663], ["O", 0.4963, 0.5721, 0.5651], ["O", 0.2926, 0.796, 0.7061]]}, "definitions": "The barrier for holes is the channel's valence edge less the insulator's, and that for electrons is the insulator's conduction edge less the channel's. By our own rule, the glass's valence edge passes over one filled level for every 20 anions, which in oxides usually puts it 0.2 to 0.7 eV under the highest, and with nitrogen can put it further. Its conduction edge passes over up to as many empty levels that are spread over fewer than ten atoms.", "run_times": ["r²SCAN and HSE06 on the channel's crystal in our DFT code (8 atoms): 44 s on 16 vCPUs (Intel Xeon).", "melt, quench and vibrations of the glass with PET-MAD, 6 runs (125 atoms): 1,288 to 2,532 s each on 4 vCPUs (AMD EPYC, Intel Xeon).", "r²SCAN relaxation of the glass in our DFT code, 6 runs (125 atoms): 91 to 264 s each on 16 vCPUs (AMD EPYC).", "levels of the glass in our DFT code, once with HSE06 and twice with dielectric-dependent PBE0, 6 runs (125 atoms): 146 to 462 s each on 16 vCPUs (AMD EPYC, Intel Xeon).", "melt and quench of the insulator on the channel with PET-MAD, 10 runs (254 atoms): 1,307 to 1,928 s each on 16 vCPUs (AMD EPYC).", "r²SCAN relaxation of the stack in our DFT code, 10 runs (254 atoms): 185 to 404 s each on 16 vCPUs (AMD EPYC, Intel Xeon)."]}